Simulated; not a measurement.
{"step": "Ta(Cp)* → Ta(cyclo[CCHCHCHCH])* + H*", "covered_by": "Si*, 18 in the cell, or 11.8 a nm²", "abbreviations": {"Cp": "cyclopentadienyl, C5H5"}, "face": "TaSi₂(10-12)", "about": "Part of a network of reactions for the thermal atomic layer deposition of TaSi2 on itself. The slab was cut from the crystal at rev-vdW-DF2's lattice (a = 4.800, c = 6.586 Å), and is 7.6 Å thick, with its lowest 52% of atoms held and Si outermost. In rev-vdW-DF2 it had the lowest surface energy of 24 endings of 6 low-index faces that aren't polar, each in its smallest cell, at chemical potentials midway between those of the film's equilibria with its two neighbouring solids. In rev-vdW-DF2's tests of this slab with Cl, CO and an adatom, a finer k-mesh than the energies' moved an energy of adsorption by up to 0.009 eV (0.6%), a wider cell (where the site was the same) by 0.01 eV (0.7%), and more held layers by 0.06 eV (3.8%), where the percentages are of those energies' mean size.", "method": "Plane-wave PAW DFT in our DFT code. rev-vdW-DF2 made the structures and vibrations, from starts that learned potentials proposed, and r²SCAN+rVV10, optB88-vdW and RPBE are single points on those structures. optB88-vdW is close kin to rev-vdW-DF2, so their agreement shows little. RPBE has no dispersion, so it binds large fragments too weakly, to the slab and to each other. A star marks what is adsorbed. Energies are electronic, with no zero-point energy unless they say so. PET-MAD ran with D3 dispersion. The slab is Ta27Si60, with its lowest 45 atoms held, in a cell of 1.53 nm² by 25 Å, with a dipole correction. Its k-mesh is 2×2 shifted for structures and 3×3 shifted for energies, which are extrapolated from a Gaussian smearing of 0.2 eV. Each energy had a search for lower electronic states. rev-vdW-DF2's also tested for a magnet, and the other methods have spin only where it found one. In a bond or a structure the slab's atoms are marked (s) and the layer's (l), and z is from the slab's highest atom under the layer alone. Atoms count as bonded within 1.22 times the sum of their covalent radii plus 0.1 Å, and hollows of different stacking aren't told apart. Wavenumbers are with the slab held still, so by the reduced mass the stretch of a bond to one of its atoms is too low, by up to about half where that atom is much the lighter. The layer is held still too, so the stretch of a heavy atom's bond to one of its light atoms can be several times too low. The layer serves as the surface. Its atoms stay near their places in the lowest arrangement found in which all touch the slab, and none of the slab's moves by over about 1.8 Å. Each energy is taken against that layer alone. Whatever the equation names is added to the whole layer. Whether such a layer would form, or last at a process's temperature, isn't tested here. Each reactant and product is at its lowest found, in a cell of its own with the whole layer.", "the_layer_alone_in_rev-vdW-DF2": {"copies_by_their_bonds": {"Si to 1 Si and 1 Ta": 5, "Si to 3 Si and 1 Ta": 4, "Si to 2 Si and 2 Ta": 4, "Si to 1 Si": 2, "Si to 4 Si and 2 Ta": 1, "Si to 1 Si and 2 Ta": 1, "no bond to the slab": 1}, "contacts_of_bonding_length_between_copies": {"Si–Si": 20}, "it_rebuilds_the_face": "It moves atoms of the slab by up to about 1.6 Å."}, "search": "The learned potential PET-MAD began 18 scans and 40 guesses with the bonds half made, and refined the lowest. DFT tried 3 of its lowest paths, and a lower one may exist. Moves between sites are taken to be faster than the step.", "known_errors": ["Against 15 barriers of small molecules on Ru, Rh, Ir and NiAl, derived from measurements (three are those of functionals that match molecular beams, one of them RPBE), the mean absolute error was 0.41 eV (46% of the mean size) in rev-vdW-DF2, 0.50 (55%) in r²SCAN+rVV10, 0.35 (39%) in optB88-vdW and 0.16 (18%) in RPBE. On average rev-vdW-DF2 put the 7 from the gas 0.56 eV (77%) too low, the 5 splittings on the surface 0.29 eV (31%) too low and the 3 recombinations 0.28 eV (22%) too high. In rev-vdW-DF2, 29 differences between them of over 0.2 eV (0.87 on average) were 58% off, and 86% had the right sign. So rev-vdW-DF2 missed our pass mark (0.2 eV and 25%, with differences under 50% off and 85% right in sign). RPBE met it. Trends between faces are barely tested. No measured case had a halogen, a precursor or a large ligand, or was on Mo or a silicide.", "In all 26 whole reactions that were checked against tabulated enthalpies (of metal halides, carbonyls and RuO₄), all four methods put the way from the gaseous precursor to the film too far uphill, by a mean 1.6 to 1.9 eV a molecule (47% to 57% of the mean size). Their spread doesn't show this error, and how it's shared among the steps is unknown.", "That check is of clean faces. Among spectators only two values were checked, water's binding among O on Ru and CO's barrier to burning among O on Rh (with 0.44 of a layer, against the measured 0.5), and the mean absolute error was 0.18 eV (20% of the mean size) in rev-vdW-DF2, 0.33 (37%) in r²SCAN+rVV10, 0.18 (21%) in optB88-vdW and 0.27 (30%) in RPBE. These are too few for a pass.", "A lower arrangement may exist. A fragment that is no step's reactant has seldom had such a start.", "Of 161 random states and tops on covered faces, a search twice as long from another seed found one lower by over 0.1 eV for 29 (18%), by 1.12 eV at most, and only a higher one for 25. It found one for 1 of the 2 that had none.", "In 14 random cases with no spin in the narrower cells, VASP's r²SCAN+rVV10 gave the saddles' heights over their two ends within 0.008 eV of this program's on average (1.0% of their mean size), and 0.04 eV at worst."], "outcome": "The top is a saddle that was converged on DFT's forces, with a negative curvature along its mode. DFT relaxations from its two sides gave the structures before and after it. Those could stop at 0.05 eV/Å, so either may be a shelf and no true minimum.", "top_above_the_reactants_eV": {"covered": {"rev-vdW-DF2": 2.13, "r²SCAN+rVV10": 2.26, "optB88-vdW": 2.16, "RPBE": 2.18, "range": "0.13 eV, 6% of their mean size (0.13 eV without RPBE)"}, "clean": {"rev-vdW-DF2": 1.71, "r²SCAN+rVV10": 1.84, "optB88-vdW": 1.82, "RPBE": 1.92}}, "top_above_the_products_eV": {"covered": {"rev-vdW-DF2": 1.85, "r²SCAN+rVV10": 2.13, "optB88-vdW": 1.94, "RPBE": 1.78, "range": "0.35 eV, 18% of their mean size (0.28 eV without RPBE)"}, "clean": {"rev-vdW-DF2": 1.49, "r²SCAN+rVV10": 1.65, "optB88-vdW": 1.56, "RPBE": 1.51}}, "reaction_energy_eV": {"covered": {"rev-vdW-DF2": 0.28, "r²SCAN+rVV10": 0.13, "optB88-vdW": 0.22, "RPBE": 0.4, "range": "0.27 eV, 105% of their mean size (0.15 eV without RPBE)", "signs": "agree"}, "clean": {"rev-vdW-DF2": 0.22, "r²SCAN+rVV10": 0.19, "optB88-vdW": 0.26, "RPBE": 0.42}}, "rise_of_the_top_from_the_clean_face_eV": {"rev-vdW-DF2": -0.05, "r²SCAN+rVV10": -0.03, "optB88-vdW": -0.13, "RPBE": 0.06, "range": "0.19 eV, of values near zero (0.10 eV without RPBE)", "signs": "differ, but only by RPBE's"}, "rates": {"about": "By transition-state theory, at kT/h over the highest in free energy of the top and the two sides, with no tunnelling, diffusion or count of equivalent paths. Where two fragments meet, a constant is per site, and is to be multiplied by both coverages. The adsorbate's atoms vibrate harmonically on a rigid slab, with imaginary modes and those under 50 cm⁻¹ raised to that, which understates the entropy of what is loosely bound. They leave out the layer's own vibrations and the entropy of its arrangements.", "°C": [200, 300, 400], "forward": {"rev-vdW-DF2_zero_point_change_to_the_top_eV": -0.2, "rev-vdW-DF2_prefactor_over_the_top_at_300_°C_per_s": "8.2e+12", "log10_rate_constant_per_s": {"rev-vdW-DF2": [-7.8, -4.1, -1.5], "r²SCAN+rVV10": [-9.1, -5.2, -2.5], "optB88-vdW": [-8.0, -4.3, -1.7], "RPBE": [-8.2, -4.5, -1.8], "range": [1.3, 1.1, 1.0], "range_without_RPBE": [1.3, 1.1, 1.0]}}, "backward": {"rev-vdW-DF2_zero_point_change_to_the_top_eV": -0.1, "rev-vdW-DF2_prefactor_over_the_top_at_300_°C_per_s": "3.9e+13", "log10_rate_constant_per_s": {"rev-vdW-DF2": [-5.2, -1.9, 0.5], "r²SCAN+rVV10": [-8.2, -4.3, -1.6], "optB88-vdW": [-6.2, -2.6, -0.2], "RPBE": [-4.4, -1.2, 1.1], "range": [3.8, 3.1, 2.7], "range_without_RPBE": [3.0, 2.4, 2.1]}}}, "in_rev-vdW-DF2": {"apart": {"Ta(Cp)*": "Ta to 7 Si and 1 Ta", "Ta(cyclo[CCHCHCHCH])*": "Ta to 5 Si and 1 Ta; C to 1 Si", "H*": "H to 1 Si"}, "along_the_path": {"before": {"eV_against_the_top_on_the_structures_mesh": -2.13, "parting_C2–H3_Å": 1.09, "bonded": "Ta to 7 Si and 1 Ta"}, "top": {"eV_against_the_top_on_the_structures_mesh": 0.0, "parting_C2–H3_Å": 2.02, "bonded": "Ta to 7 Si and 1 Ta; H to 1 Si"}, "after": {"eV_against_the_top_on_the_structures_mesh": -1.55, "parting_C2–H3_Å": 4.19, "bonded": "Ta to 7 Si and 1 Ta; C to 1 Si; H to 1 Si"}}, "at_the_top": {"bonds_to_the_slab_Å": {"Ta1–Si(l)": [2.57, 2.61, 2.83, 2.88, 2.96], "Ta1–Si(s)": [2.66, 2.85], "Ta1–Ta(s)": [3.41], "H3–Si(l)": [1.6]}, "own_bonds_Å": {"Ta1–C2": 2.39, "Ta1–C4": 2.39, "C2–C4": 1.44, "Ta1–C6": 2.43, "C4–C6": 1.43, "Ta1–C8": 2.41, "C6–C8": 1.42, "Ta1–C10": 2.38, "C2–C10": 1.43, "C8–C10": 1.44}, "bader_charge_e": 0.15, "bader_charges_e": {"Ta1": 1.24, "C2": -0.27, "C4": -0.17, "C6": -0.14, "C8": -0.16, "C10": -0.18}, "work_function_eV": {"the_layer_alone": 4.92, "with_it": 4.72}, "wavenumbers_cm-1": "632i 62 84 118 123 141 159 303 328 330 586 590 725 780 817 825 833 863 887 991 1003 1040 1090 1161 1265 1299 1354 1387 1479 3099 3104 3113 3125", "structure_Å": "Ta1 0.00 0.00 0.91; C2 1.19 0.57 2.90; H3 2.87 1.69 2.83; C4 0.63 -0.75 3.08; H5 1.20 -1.67 3.20; C6 -0.80 -0.68 3.09; H7 -1.49 -1.51 3.24; C8 -1.16 0.68 2.91; H9 -2.17 1.07 2.89; C10 0.06 1.44 2.80; H11 0.11 2.52 2.69; Ta(s) -0.72 -1.17 -2.21; Si(s) 0.24 1.20 -1.45; Si(s) 1.46 -1.67 -0.89; Si(l) -1.05 2.57 0.15; Si(l) 2.38 1.25 0.04; Si(l) 2.82 -0.90 0.95; Si(l) -0.97 -2.32 0.22; Si(l) -2.23 0.16 -0.36; Si(l) 3.55 2.53 1.66"}}, "run_times": ["a search for a fragment's layers with the learned potential PET-MAD (120 atoms): 3,167 s on 16 vCPUs (AMD EPYC).", "anneals by molecular dynamics, and relaxations with a learned potential, and not DFT (105 atoms): 94 s on one shared H100.", "relaxations with a learned potential, and not DFT (105 atoms): 2 s on one shared H100.", "rev-vdW-DF2 relaxation of a slab in our DFT code, 5 runs (105 atoms): 73 to 184 s each on 16 vCPUs (AMD EPYC, Intel Xeon).", "rev-vdW-DF2 single point on a slab in our DFT code, with a search for lower electronic states, 4 runs (105 to 116 atoms): 61 to 755 s each on 16 vCPUs (AMD EPYC, Intel Xeon).", "a search for a fragment's poses with the learned potential PET-MAD (116 atoms): 1,044 s on 16 vCPUs (Intel Xeon).", "a search for a step's saddles with the learned potential PET-MAD (116 atoms): 1,028 s on 16 vCPUs (Intel Xeon).", "rev-vdW-DF2 search for a saddle and its ends in our DFT code, with the learned potential PET-MAD choosing the steps (116 atoms): 1,920 s on 16 vCPUs (Intel Xeon).", "r²SCAN+rVV10 single point on a slab in our DFT code, with a search for lower electronic states, 2 runs (105 to 116 atoms): 172 to 216 s each on 16 vCPUs (AMD EPYC).", "optB88-vdW single point on a slab in our DFT code, with a search for lower electronic states, 2 runs (105 to 116 atoms): 97 to 99 s each on 16 vCPUs (AMD EPYC).", "RPBE single point on a slab in our DFT code, with a search for lower electronic states, 2 runs (105 to 116 atoms): 51 to 143 s each on 16 vCPUs (AMD EPYC, Intel Xeon).", "rev-vdW-DF2 force constants of an adsorbate by finite differences in our DFT code, 2 runs (116 atoms): 916 to 1,073 s each on 16 vCPUs (AMD EPYC, Intel Xeon)."]}